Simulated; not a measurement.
{"formula": "LiTlThCl6", "space_group": "P-31c", "property": "effective masses", "method": {"name": "r²SCAN+rVV10 without spin–orbit coupling or phonons, as the bare bands' conductivity masses, averaged over each edge's carriers at 300 K", "program": "The DFT code and BoltzTraP2 26.3.1"}, "notes": ["A carrier's mass is the harmonic mean over directions.", "The distance to the next band is the least at one k-point, among the states within 0.1 eV of the edge.", "A density-of-states mass gives the effective density of states at 300 K, and can lie under the conductivity mass where a band isn't parabolic.", "Values are capped at 50 mₑ. A heavier mass is only rough, and the interpolation's noise can make it far too light.", "In reality an actinide's 5f bands are much changed by spin–orbit coupling and by correlation, which are left out, so the figures for any edge that is made of them are only a rough guide.", "The remaining notes are on the crystal's structure and ground state.", "Without spin–orbit coupling, the gap in r²SCAN+rVV10 of a halide of Tl or Pb is typically about 10% too narrow.", "With spin–orbit coupling a gap in r²SCAN+rVV10 is usually too narrow, so it needn't be nearer the real one than the gap without."], "caution": "Some of these results are doubtful; see the notes after them.", "structure": {"cell": {"a": 6.832, "c": 13.502}, "sites": [["Li", "2c", "1/3", "2/3", 0.25], ["Tl", "2b", 0, 0, 0], ["Th", "2d", "2/3", "1/3", 0.25], ["Cl", "12i", 0.0123, 0.3782, 0.1378]], "relaxed_in": "r²SCAN+rVV10", "starting_structure": "a calculated one from the Alexandria database"}, "values": {"electron_mass_mₑ": "over 50", "electron_masses_by_direction_mₑ": {"in the ab plane": "over 50", "along c": "over 50"}, "electron_density_of_states_mass_mₑ": 26, "effective_density_of_conduction_states_at_300_K_per_cm3": 3.3e+21, "conduction_bottom_at": "Γ", "distance_to_the_next_conduction_band_eV": 0.0, "hole_mass_mₑ": 0.96, "hole_masses_by_direction_mₑ": {"in the ab plane": 1.1, "along c": 0.72}, "hole_density_of_states_mass_mₑ": 0.93, "effective_density_of_valence_states_at_300_K_per_cm3": 2.2e+19, "valence_top_at": "Γ", "distance_to_the_next_valence_band_eV": 0.44}, "ground_state": {"method": "r²SCAN+rVV10", "program": "dft", "energy_above_hull_meV_per_atom": 64, "magnetic_order": "none"}, "notes_on_the_results": {"notes": ["Electrons, whose edge lies at Γ: 250 mₑ in the ab plane and 110 along c, with a harmonic mean of 170. Their density-of-states mass, with all bands and valleys, is 26.0 mₑ. At the edge's own wavevector, the next band lies 0.04 eV higher. Among the states within 0.1 eV of the edge, that vertical distance falls to zero.", "HSE06 puts the conduction bottom at M, so the electrons' masses may differ from these.", "The interpolation failed our checks on a uniform k-mesh of 108 points, so these masses are from one of 324, with any finer points near the band edges."], "on_the_method": {"known_error": "We have no test on bands as narrow as its electrons', whose masses depend strongly on the functional, and whose real carriers often hop as small polarons."}}, "run_times": {"this_property": ["r²SCAN+rVV10 single point with band energies, 12 runs (18 atoms, 32 k-points): from 9 s (bands at 17 k-points) to 2.0 min (bands at 320 k-points) on 16 vCPUs, summing to 5.2 min.", "BoltzTraP2, band interpolation and Boltzmann transport, 2 runs (18 atoms, 16 bands): 15 s (175 irreducible k-points) and 32 s (603 irreducible k-points) on 4 vCPUs (AMD EPYC).", "Together these used 87 vCPU-minutes."]}}